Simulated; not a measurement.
{"formula": "AgMgGaSe3", "space_group": "Cm", "property": "point defect", "of": {"defect": "F on Se's site", "site": ["Se", "2a", 0.4977, 0, 0.7179]}, "method": {"name": "HSE06 supercell at one k-point, with the atoms held where r²SCAN+rVV10 left them after a search in PBEsol, and corrected for its size", "program": "VASP 6.6.1, with our DFT code for the band gap and the permittivities, and pydefect 0.10.1 for the correction", "known_error": "Twenty donors' levels were 0.13 eV from measured ones on average, but the eight deeper than 0.1 eV were 0.3 off and the worst 1.2."}, "notes": ["Charges from +1 to −1 were calculated, in a supercell of 48 atoms whose images lie 10.1 Å apart. There, at one mean-value k-point, away from Γ, VASP relaxed 14 defect structures with PBEsol, and then, with r²SCAN+rVV10, the best at each charge that the defect held. A relaxation stops, often at its first step in the second functional, once it is predicted to gain under 4 meV more in the first or 8 meV in the second, and that gain is counted. One that runs out of steps may have up to 50 meV left. The size correction (after Kumagai and Oba) uses a static permittivity of 8.3 to 9.9 by axis. Of three sites it is on the one that is lowest at a charge of +1, by 0.00 and 0.49 eV in PBEsol. Its other charges were started only there, and on another site its levels may differ.", "Only the nearest neighbours are listed, so longer bonds may be left out.", "The remaining notes are on the crystal's structure and ground state.", "r²SCAN+rVV10 puts Cu's and Ag's filled d levels too high, so such a compound's gap is typically 0.6 to 1.1 eV too narrow, and can close."], "structure": {"cell": {"a": 13.7, "b": 4.051, "c": 6.013, "beta": 115.65}, "sites": [["Ag", "2a", 0, 0, 0], ["Mg", "2a", 0.3271, 0, 0.3167], ["Ga", "2a", 0.6588, 0, 0.6695], ["Se", "2a", 0.1665, 0, 0.4377], ["Se", "2a", 0.4977, 0, 0.7179], ["Se", "2a", 0.8182, 0, 0.0538]], "relaxed_in": "r²SCAN+rVV10", "starting_structure": "a calculated one, made by putting other elements into a structure from the Materials Project or the Crystallography Open Database and relaxing it with the learned potential PET-OMat"}, "values": {"host_band_gap_eV": 1.3, "stable_charges": [1, -1], "transition_levels": [{"charges": "+1/-1", "above_valence_band_eV": 1.17, "below_conduction_band_eV": 0.13}]}, "ground_state": {"method": "r²SCAN+rVV10", "program": "our DFT code", "energy_above_hull_meV_per_atom": 37, "magnetic_order": "none"}, "notes_on_the_results": {"notes": ["VASP then ran HSE06 on three of the defect's structures and on the perfect cell, with the atoms held. Those are the states that were stable in r²SCAN or might become so, and the hybrid hasn't tested any other charge. The valence-band top is the perfect cell's highest level, moved by r²SCAN's step from its k-point to the true top, and the gap of 1.3 eV is HSE06's by our DFT code.", "As the Fermi level rises through the gap, the defect's charge goes from +1 to −1. (+1/−1) lies 1.17 eV above the valence-band top and 0.13 eV below the conduction-band bottom. It takes more than one electron at once (negative U), and there the charge 0 lies 0.10 eV higher by a hydrogen-like estimate.", "Counting from the valence-band top, the study from r²SCAN+rVV10's energies, in the same gap, has (+1/−1) at 0.92 eV.", "At a charge of +1, it has 1 Ga at 1.93 Å and 1 Mg at 1.94 Å, where Se had 1 Ga at 2.35 Å, 1 Mg at 2.53 Å and 2 Ag at 2.63 Å (of which 2 Ag are now 3.88 Å away), and lies 1.0 Å off the site. At a charge of −1, it has 1 Mg at 1.85 Å and 1 Ga at 2.03 Å, where Se had 1 Ga at 2.35 Å, 1 Mg at 2.53 Å and 2 Ag at 2.63 Å (of which 2 Ag are now 3.21 Å away), and lies 1.6 Å off the site, and one Ga atom has moved 0.9 Å towards the defect's site."]}, "run_times": {"this_property": ["Our DFT code, r²SCAN single point, 2 runs (6 atoms): 11 s (64 k-points) and 38 s (243 k-points) on 4 vCPUs (Intel Xeon).", "Our DFT code, r²SCAN single point with band energies, 3 runs (6 atoms): from 9 s (135 k-points, bands at 4 k-points) to 66 s (144 k-points, bands at 283 k-points) on 4 vCPUs, summing to 85 s.", "Our DFT code, HSE06 single point with band energies (6 atoms, 135 k-points, bands at 2 k-points): 62 s on 16 vCPUs (AMD EPYC).", "Our DFT code, r²SCAN DFPT Γ-point phonons, permittivity and Born charges with their ground state (6 atoms, 144 k-points, further k-points of its own for the field's response): 1.7 min on 4 vCPUs (AMD EPYC 9R45).", "pydefect, finite-size charge corrections, 18 runs: 2 to 3 s each on 4 vCPUs, summing to 45 s.", "Its runs, timed or not, include those on the perfect crystal, and the semilocal search for the defect's structures."]}}